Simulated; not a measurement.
{"formula": "YMnAl2", "space_group": "Cmcm", "property": "magnetic ground state among collinear orders", "method": {"name": "r²SCAN", "program": "dft", "known_error": "On metals of V to Ni other than oxides and halides in our tests, it told rightly whether a magnet has a net moment or is an antiferromagnet in 82 of 96, made strong magnets' net moments 14% too large on average, and gave moments to 13 of 22 that have no magnetic order. Its competing phases and elements may have used any of our builds. Put on one zero, their energies agreed within 0.13 meV per atom in nine of ten, but about one magnetic run in fifty ended in another state."}, "notes": ["The moments are spins alone, and a site's is that within a sphere whose radius is about 0.4 of its atom's shortest bond.", "Moments that are too large can reverse the polarisation's sign, as they do in iron.", "In our tests r²SCAN made most magnetic metals' net moments too large, a few by over half. A weak moment can be several times too large, and even a large one may not be real."], "caution": "Some of these results are doubtful; see the notes after them.", "values": {"magnetic_order": "ferromagnetic", "kind_of_order_is_decided_in_this_method": true, "net_moment_μB_per_formula_unit": 3.18, "magnetisation_T": 0.48, "site_moments_μB": {"Y": -0.16, "Mn": 3.6, "Al": -0.06}, "spin_polarisation_at_fermi_level_percent": -36, "list_of_orders": [{"order": "parallel spins", "energy_meV_per_magnetic_atom": 0}, {"order": "spins opposed in half of the Mn–Mn pairs at 4.12 Å, half at 5.53 Å and none at 5.68 Å", "energy_meV_per_magnetic_atom": 69}, {"order": "spins opposed in 1/4 of the Mn–Mn pairs at 4.12 Å, 1/4 at 5.53 Å and 1/4 at 5.68 Å", "energy_meV_per_magnetic_atom": 84}, {"order": "spins opposed in half of the Mn–Mn pairs at 4.12 Å, half at 5.53 Å and all at 5.68 Å", "energy_meV_per_magnetic_atom": 117}, {"order": "spins opposed in all of the Mn–Mn pairs at 4.12 Å, all at 5.53 Å and none at 5.68 Å", "energy_meV_per_magnetic_atom": 187}]}, "structure": {"cell": {"a": 4.357, "b": 10.493, "c": 6.77}, "sites": [["Y", "4c", 0, 0.0746, 0.25], ["Mn", "4c", 0, 0.7918, 0.25], ["Al", "8f", 0, 0.3657, 0.0568]], "relaxed_in": "r²SCAN", "starting_structure": "a calculated one from the Alexandria database"}, "ground_state": {"method": "r²SCAN", "program": "dft", "energy_above_hull_meV_per_atom": 49}, "notes_on_the_results": {"notes": ["By their coarse meshes of k-points, the list's energies can be several meV off.", "The polarisation is averaged over about 0.1 eV, and is negative since it favours the minority spin.", "This is the lowest state found from 11 collinear starts. The list's distances and energies, per Mn, are from rougher runs with fewer k-points, on the structure relaxed from parallel spins. With the two compared states relaxed and with the full k-points, the best other state lies 58 meV per Mn higher. The list leaves out further states, from +123 up."]}}